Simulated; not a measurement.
{"formula": "Ti3Au2Al", "space_group": "P4/mmm", "property": "electric field gradients and quadrupole couplings", "method": {"name": "r²SCAN", "program": "dft", "known_error": "These runs use the DFT code's usual PAW data, as the ground state did."}, "notes": ["The gradients are for atoms at rest. Vzz is the tensor's principal value of largest size. A coupling is the size of eQVzz/h, for the isotope's tabulated quadrupole moment Q (Stone, IAEA, INDC(NDS)-0833, 2021). A site's number counts its element's sites in the structure's order.", "Spin–orbit coupling is left out, which can move the gradients at and beside Au. In our tests it moved some heavy elements' by next to nothing, and Bi's in Bi₂Se₃ by over half.", "The gradients are those of the magnetic state, whose order, uneven filling of the orbitals or slight distortion can give a site a gradient or an asymmetry that the structure's symmetry forbids. Where it makes a site's atoms differ, the largest is given. An NQR line leaves out the hyperfine field of that order, which would split it.", "The remaining notes are on the crystal's structure and ground state.", "r²SCAN can give a metal moments that are too large, or that the real one lacks, and can choose the wrong order."], "caution": "Some of these results are doubtful; see the notes after them.", "structure": {"cell": {"a": 2.891, "c": 11.965}, "sites": [["Ti", "1a", 0, 0, 0], ["Ti", "2g", 0, 0, 0.3352], ["Au", "2h", 0.5, 0.5, 0.1672], ["Al", "1d", 0.5, 0.5, 0.5]], "relaxed_in": "r²SCAN", "starting_structure": "a calculated one from the Alexandria database"}, "values": {"sites": {"Ti1": {"Vzz_1e21_V_per_m2": 2.56, "asymmetry": 0.0, "isotope": "49Ti", "quadrupole_coupling_size_MHz": 15.3, "highest_NQR_line_MHz": 3.28}, "Ti2": {"Vzz_1e21_V_per_m2": 1.62, "asymmetry": 0.0, "isotope": "49Ti", "quadrupole_coupling_size_MHz": 9.7, "highest_NQR_line_MHz": 2.08}, "Au": {"Vzz_1e21_V_per_m2": -20.5, "asymmetry": 0.0, "Vzz_axis": "along c", "isotope": "197Au", "quadrupole_coupling_size_MHz": 271, "highest_NQR_line_MHz": 135}, "Al": {"Vzz_1e21_V_per_m2": -2.44, "asymmetry": 0.0, "isotope": "27Al", "quadrupole_coupling_size_MHz": 8.66, "highest_NQR_line_MHz": 2.6}}}, "ground_state": {"method": "r²SCAN", "program": "dft", "energy_above_hull_meV_per_atom": 64, "magnetic_order": "ferrimagnetic"}, "notes_on_the_results": {"notes": ["By Löwdin's projections in the DFT code, Au's d orbitals hold 9.58 electrons, and dxy + dx²−y² − (dxz + dyz)/2 − dz² is +0.03, with z along the axis of Vzz. These counts move charge from anions to cations, so they compare only between sites with like neighbours, and to about 0.03 electron. A positive imbalance makes Vzz more positive, but uneven p orbitals, which aren't counted, often outweigh it.", "The gradient at Au is less sure than the known error says. Those of linear gold(I) were 11 to 38% too small, and those of square-planar gold(III) up to 1.9 mm/s off, most of all where the measured one is near zero.", "At Ti1, Ti2 and Al, a coarser mesh of k-points may change the gradient by up to a quarter, or by 0.04 × 10²¹ V/m² where it is small."]}, "run_times": {"this_property": ["r²SCAN single point with electric field gradients (6 atoms, 3,920 k-points, spin-polarised): 5.5 min on 4 vCPUs (Intel Xeon).", "r²SCAN single point with electric field gradients on a coarser k-mesh as a check (6 atoms, 1,936 k-points, spin-polarised): 66 s on 4 vCPUs (Intel Xeon).", "r²SCAN single point (6 atoms, 864 k-points, spin-polarised): 1.8 min on 4 vCPUs (Intel Xeon).", "Together these used 33 vCPU-minutes."]}}